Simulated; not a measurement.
{"formula": "AlGeP", "space_group": "P3m1", "property": "point defect", "of": {"defect": "Si on P's site", "site": ["P", "1c", "2/3", "1/3", 0.4067]}, "method": {"name": "HSE06 supercell at one k-point, with the atoms held where r²SCAN left them after a search in PBEsol, and corrected for its size", "program": "VASP 6.6.1, with our DFT code for the band gap and the permittivities, and pydefect 0.10.1 for the correction"}, "notes": ["Charges from +1 to −1 were calculated, in a supercell of 54 atoms whose images lie 11.8 Å apart. There, at one mean-value k-point, away from Γ, VASP relaxed nine defect structures with PBEsol, and then, with r²SCAN, the best at each charge that the defect held. A relaxation stops, often at its first step in the second functional, once it is predicted to gain under 4 meV more in the first or 8 meV in the second, and that gain is counted. One that runs out of steps may have up to 50 meV left. The size correction (after Kumagai and Oba) uses a static permittivity of 11.3 to 11.4 by axis. Of two sites it is on the one that is lowest at a charge of −1, by 0.38 eV in PBEsol. Its other charges were started only there, and on another site its levels may differ.", "Only the nearest neighbours are listed, so longer bonds may be left out.", "A shallow level's depth isn't the hybrid's own, since the model takes its mass and permittivity from the study in r²SCAN."], "caution": "Some of these results are doubtful; see the notes after them.", "structure": {"cell": {"a": 3.92, "c": 9.641}, "sites": [["Al", "1a", 0, 0, 0], ["Al", "1b", "1/3", "2/3", 0.3268], ["Ge", "1a", 0, 0, 0.7411], ["Ge", "1c", "2/3", "1/3", 0.6521], ["P", "1b", "1/3", "2/3", 0.0816], ["P", "1c", "2/3", "1/3", 0.4067]], "relaxed_in": "r²SCAN", "starting_structure": "a calculated one from the Alexandria database"}, "values": {"host_band_gap_eV": 1.29, "stable_charges": [0, -1], "transition_levels": [{"charges": "0/-1", "above_valence_band_eV": 0.04, "below_conduction_band_eV": 1.25, "kind": "shallow acceptor"}]}, "ground_state": {"method": "r²SCAN", "program": "our DFT code", "energy_above_hull_meV_per_atom": 63, "magnetic_order": "none"}, "notes_on_the_results": {"notes": ["VASP then ran HSE06 on two of the defect's structures and on the perfect cell, with the atoms held. Those are the states that were stable in r²SCAN or might become so, and the hybrid hasn't tested any other charge. The valence-band top is the perfect cell's highest level, moved by r²SCAN's step from its k-point to the true top, and the gap of 1.3 eV is HSE06's by our DFT code.", "As the Fermi level rises through the gap, the defect's charge goes from 0 to −1. (0/−1) is shallow: no deeper state of its hole was found, and a hydrogen-like model with a calculated band mass of 0.37 free-electron masses binds it by roughly 0.039 eV. No positive state was found to be stable in the gap.", "Counting from the valence-band top, the study from r²SCAN's energies, in the same gap, has (0/−1) shallow, about 0.039 eV from the valence-band top by a hydrogen-like model.", "At a charge of −1, it has 1 Ge at 2.36 Å and 3 Al at 2.40 Å, where P had 1 Ge at 2.37 Å and 3 Al at 2.39 Å.", "In HSE06 some of the charge is in a band at a charge of 0, so that state is left out.", "These further numbers aren't settled. A state at a charge of 0 isn't counted, since some of the charge is in a band. If it is counted, then by HSE06's own states, at 0 and −1, (0/−1) lies 0.23 eV above the valence-band top. The energy of so spread a hole depends on the cell. At its one k-point, the perfect crystal's highest filled level lies 0.18 eV below the valence-band top, and the hole gains up to 0.11 eV by exchange with itself.", "The remaining notes are on the crystal's structure and ground state.", "At its size, the gap in r²SCAN is typically 20 to 40% too narrow, by our tests, and can be under half the real one."], "on_the_method": {"known_error": "Only two deep acceptors' levels were checked, which were 0.06 and 0.13 eV deeper than measured."}}, "run_times": {"this_property": ["Our DFT code, r²SCAN single point (6 atoms, 72 k-points): 6 s on 4 vCPUs (AMD EPYC).", "Our DFT code, HSE06 single point (6 atoms, 144 k-points): 27 s on 16 vCPUs (AMD EPYC).", "Our DFT code, r²SCAN single point with band energies (6 atoms, 144 k-points, bands at 4 k-points): 5 s on 4 vCPUs (AMD EPYC).", "Our DFT code, r²SCAN DFPT Γ-point phonons, permittivity and Born charges with their ground state (6 atoms, 243 k-points, 1,125-point k-mesh for the density and further k-points of its own for the field's response): 39 s on 16 vCPUs (AMD EPYC).", "pydefect, finite-size charge corrections, 9 runs: 2 to 3 s each on 4 vCPUs, summing to 19 s.", "Its runs, timed or not, include those on the perfect crystal, and the semilocal search for the defect's structures."]}}